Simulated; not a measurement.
{"formula": "Ti5Co3", "space_group": "P6_3/mcm", "property": "magnetocrystalline anisotropy and orbital moments", "method": {"name": "r²SCAN with spin–orbit coupling, in the projected form, by second variation, summed by tetrahedra, without the spins' canting", "program": "dft", "known_error": "On 20 ferromagnetic metals in our tests, given their measured structures and orders, it had the measured easy direction for 16 and the anisotropy constant within a factor of two for 10, but another order can reverse its sign. r²SCAN has no unique form for spins that can tilt. On 60 random magnets with small cells, in the DFT code but with smearing, older PAW data and coarser k-meshes, the spin–orbit part in its multicollinear form, which we trust less, differed from the projected form's by a median of 21%, and had the other sign for 6."}, "notes": ["The anisotropy is for 0 K, and includes the dipolar energy. We haven't tested the orbital moments against measurements.", "The remaining notes are on the crystal's structure and ground state.", "r²SCAN puts the magnetic metals Cr, Fe and Co too low in energy beside many of their compounds, so one that has been made can seem unstable, most of all where that element is among its competing phases."], "caution": "The crystal's structure or ground state is in some doubt; see the notes after the results.", "structure": {"cell": {"a": 7.225, "c": 4.968}, "sites": [["Ti", "4d", "1/3", "2/3", 0], ["Ti", "6g", 0.2409, 0, 0.25], ["Co", "6g", 0.5957, 0, 0.25]], "relaxed_in": "r²SCAN", "starting_structure": "a calculated one from the Open Quantum Materials Database"}, "values": {"anisotropy_constant_MJ_per_m3": 0.059, "anisotropy_energy_meV_per_magnetic_atom": 0.0051, "easy_axis": "c", "direction_is_clear_of_the_k_point_error": true, "spin_magnetisation_T": 0.08, "orbital_moments_μB": {"spins along c": {"Ti1": -0.004, "Ti2": -0.007, "Co": 0.012}, "spins along a": {"Ti1": -0.006, "Ti2": -0.006, "Co": 0.014}}}, "ground_state": {"method": "r²SCAN", "program": "dft", "energy_above_hull_meV_per_atom": 127, "magnetic_order": "ferrimagnetic", "kind_of_order_is_decided_in_this_method": false}, "notes_on_the_results": {"notes": ["In the calculated order, spins are parallel out to 2.48 Å, and opposed in all of the Co–Ti1 pairs at 2.52 Å and in all of the Co–Ti2 pairs at 2.55 Å. An element's sites are numbered as they come in the structure. The real crystal's pattern can be another.", "Spin–orbit coupling is added to the collinear state by second variation. In r²SCAN the spin moments within atomic spheres are Ti1 0.23, Ti2 0.19, Co −0.27 μB. The magnetic atoms are taken to be those of Ti1, Ti2 and Co.", "The easy axis is c. Spins at right angles to it, along a, cost 0.0051 meV per magnetic atom more, so K = 0.059 MJ/m³, to within about 0.015 from the k-points and how they are summed.", "In meV per magnetic atom, the energy along a less that along c is made of +0.0021 from spin–orbit coupling in second variation with smearing, +0.0026 from removing the smearing and +0.0004 from the dipolar fields between the atoms (without a sample's shape). Half the change in each element's spin–orbit energy is Ti +0.0005, Co +0.0015. That splits what two elements cause together equally between them, and would add up to the first part if second order were exact. The shares leave out what removing the smearing adds, so they are at best a rough guide to which element causes the anisotropy.", "Orbital moments are means over a site's atoms, projected on orthogonalised (Löwdin) atomic orbitals, in second variation, and positive where parallel to the atom's spin.", "The anisotropy field 2|K|/M would be 1.80 T and the hardness 3.32, but no field, magnetic hardness or energy product is given as a value where μ₀M is under 0.2 T.", "The dipolar part is summed over the spin density of the run without spin–orbit coupling. It leaves out each atom's field on itself, taking an atom to be all the points that lie nearest to it.", "In its projected form, r²SCAN sees the spin density only along the direction that is being tested, so a tilt of the spins away from that direction has no exchange field. Symmetry lets the spins cant when they lie along some of these directions. The projected form leaves out the energy of that canting, which can exceed the whole anisotropy, and reverse its sign.", "The finest k-mesh has 1,600 points. The directions' energies are summed on it by tetrahedra, which have no smearing but converge more slowly with the k-mesh. The density, the spin and orbital moments and the elements' shares have a Gaussian smearing of 0.1 eV. The PAW data and the cutoff, of 561 eV, are the defaults of the DFT code.", "The remaining notes are on the crystal's structure and ground state.", "Another structure of this formula, one from OQMD in space group P4/mmm, lies 116 meV per atom below the crystal.", "The magnetic order is undecided, since the lowest states are too close to rank with confidence. DFT often gives a metal weak moments that the real one lacks, so this one's may not be real."]}, "run_times": {"this_property": ["r²SCAN single point (16 atoms, 200 k-points, spin-polarised): 54 s on 4 vCPUs (Intel Xeon).", "NumPy and SciPy, dipolar sum over the spin density: 12 s on 4 vCPUs (Intel Xeon).", "r²SCAN single point with force-theorem magnetic anisotropy, continued from the converged state (16 atoms, 200 k-points, 1,600-point k-mesh for the non-self-consistent bands, spin-polarised): 5.1 min on 4 vCPUs (Intel Xeon).", "Together these used 25 vCPU-minutes."]}}